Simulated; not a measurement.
{"formula": "FrMoCl6", "space_group": "C2/c", "property": "Bader charges", "method": {"name": "r²SCAN+U+rVV10 (U = 2.7 eV on Mo), with Bader's analysis of the density", "program": "our DFT code", "known_error": "In our tests on over 100 crystals, our DFT code's and VASP's mean charges of an element differed by 0.01 e in the median, and by about 0.3 e at most, in perchlorates, where our DFT code's match a calculation with all the electrons."}, "notes": ["A Bader charge is not an oxidation state: in a salt it's usually smaller, and in an alloy it also counts how the atoms share the space.", "Our own script averages the atoms' charges, and gives any maximum of the density on a bond between two like atoms of a non-metal or metalloid to those atoms.", "The values leave out spin–orbit coupling.", "The remaining notes are on the crystal's structure and ground state.", "Nearly all the compounds of Fr from which the hull is built are copies of like elements' compounds, so a missing competing phase is likelier than usual.", "r²SCAN+U+rVV10 can choose the wrong magnetic order, or give one to a crystal that really has none."], "caution": "The crystal's structure or ground state is in some doubt; see the notes after the results.", "structure": {"cell": {"a": 12.064, "b": 6.24, "c": 12.328, "beta": 101.55}, "sites": [["Fr", "4e", 0, 0.1095, 0.25], ["Mo", "4c", 0.25, 0.25, 0], ["Cl", "8f", 0.0806, 0.3906, 0.9001], ["Cl", "8f", 0.155, 0.0579, 0.5398], ["Cl", "8f", 0.2148, 0.4167, 0.1612]], "relaxed_in": "r²SCAN+U+rVV10 (U = 2.7 eV on Mo)", "starting_structure": "a guess, made by putting other elements into another crystal's structure, with its cell estimated from like compounds, by learned potentials and a fit to DFT's volumes"}, "values": {"mean_charges_e": {"Fr": 0.9, "Mo": 2.18, "Cl": -0.51}, "mean_basin_volumes_Å3": {"Fr": 39.1, "Mo": 11.3, "Cl": 29.5}}, "ground_state": {"method": "r²SCAN+U+rVV10", "program": "our DFT code", "energy_above_hull_meV_per_atom": 3, "magnetic_order": "ferromagnetic", "kind_of_order_is_decided_in_this_method": false}, "notes_on_the_results": {"notes": ["The remaining notes are on the crystal's structure and ground state.", "The magnetic order is undecided, since the lowest states are too close to rank with confidence.", "The gap depends on the order: in r²SCAN+U+rVV10 and on the same k-points, another state, with opposed spins and no net moment, has a gap that is 0.11 eV wider.", "The gap in r²SCAN+U+rVV10 may be too narrow, but a U on Mo or W can also open a gap in a crystal that is really a metal."]}, "run_times": {"this_property": ["Our DFT code, r²SCAN+U+rVV10 single point with Bader charges (16 atoms, 96 k-points, spin-polarised): 77 s on 16 vCPUs (Intel Xeon)."]}}